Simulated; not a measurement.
{"formula": "RhIrGaAl", "space_group": "F-43m", "property": "plasma frequency and Fermi velocity", "method": {"name": "r²SCAN", "program": "The DFT code and BoltzTraP2 26.3.1", "known_error": "In our tests on 28 metals, its plasma frequencies missed the measured ones by 13% in the median and were mostly too high, most of all in the magnets Fe and FeSn, at 1.7 and 2.6 times the measured."}, "notes": ["BoltzTraP2 interpolated the bands from 328 irreducible k-points. The sums over the Fermi surface are at 300 K, without spin–orbit coupling. The plasma frequency is Drude's, unscreened. All electrons are taken to have one mean free path λ, which isn't calculated. Correlations that make electrons heavier are left out."], "values": {"plasma_frequency_eV": 4.81, "rms_fermi_velocity_1e5_m_per_s": 5.7, "resistivity_times_mean_free_path_1e-16_ohm_m2": 16.7}, "structure": {"cell": {"a": 5.999}, "sites": [["Rh", "4a", 0, 0, 0], ["Ir", "4b", 0.5, 0.5, 0.5], ["Ga", "4c", 0.25, 0.25, 0.25], ["Al", "4d", 0.75, 0.75, 0.75]], "relaxed_in": "r²SCAN", "starting_structure": "a calculated one from the Alexandria database"}, "ground_state": {"method": "r²SCAN", "program": "dft", "energy_above_hull_meV_per_atom": 41, "magnetic_order": "none"}, "notes_on_the_results": {"notes": ["On their own k-mesh, these sums have 0.37 states per eV and atom at the Fermi level."]}, "run_times": {"this_property": ["r²SCAN single point with band energies, 5 runs (4 atoms, 9×9×9 k-mesh): from 6 s (bands at 56 k-points) to 12 s (bands at 320 k-points) on 4 vCPUs (AMD EPYC), summing to 46 s.", "BoltzTraP2, band interpolation and Boltzmann transport, 3 runs (4 atoms, 5 bands): from 10 s (56 irreducible k-points) to 13 s (328 irreducible k-points) on 4 vCPUs (Intel Xeon), summing to 36 s.", "Together these used 5.5 vCPU-minutes."]}}